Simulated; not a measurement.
{"formula": "ScHBr2", "space_group": "P6_3/mmc", "property": "electric field gradients and quadrupole couplings", "method": {"name": "r²SCAN+rVV10", "program": "dft", "known_error": "In our tests on 74 crystals, 83 quadrupole couplings of various elements lay typically 10% from the measured ones, and within 25% four times in five, though small ones can be far off."}, "notes": ["The gradients are for atoms at rest. Vzz is the tensor's principal value of largest size. A coupling is the size of eQVzz/h, for the isotope's tabulated quadrupole moment Q (Stone, IAEA, INDC(NDS)-0833, 2021).", "Our tests had no ²H.", "The remaining notes are on the crystal's structure and ground state.", "The gap of a halide in r²SCAN+rVV10 is typically 25 to 35% too narrow, by our tests."], "values": {"sites": {"Sc": {"Vzz_1e21_V_per_m2": 1.62, "asymmetry": 0.0, "isotope": "45Sc", "quadrupole_coupling_size_MHz": 8.62, "highest_NQR_line_MHz": 1.85}, "H": {"Vzz_1e21_V_per_m2": -0.5, "asymmetry": 0.0, "isotope": "2H", "quadrupole_coupling_size_MHz": 0.035, "highest_NQR_line_MHz": 0.026}, "Br": {"Vzz_1e21_V_per_m2": 6.15, "asymmetry": 0.0, "Vzz_axis": "along c", "isotope": "79Br", "quadrupole_coupling_size_MHz": 45.9, "highest_NQR_line_MHz": 23.0}}}, "structure": {"cell": {"a": 3.586, "c": 13.838}, "sites": [["Sc", "2b", 0, 0, 0.25], ["H", "2c", "1/3", "2/3", 0.25], ["Br", "4f", "1/3", "2/3", 0.6173]], "relaxed_in": "r²SCAN+rVV10", "starting_structure": "a calculated one from the Open Quantum Materials Database"}, "ground_state": {"method": "r²SCAN+rVV10", "program": "dft", "energy_above_hull_meV_per_atom": 0, "magnetic_order": "none"}, "notes_on_the_results": {"notes": ["By Löwdin's projections, Br's p orbital along the axis of Vzz holds 1.76 electrons, and the two across it 1.79 each on average. These counts move charge from anions to cations, so they compare only between sites with like neighbours, and to about 0.03 electron. In our tests an imbalance of under 0.2 electron followed the gradient poorly."]}, "run_times": {"this_property": ["r²SCAN+rVV10 single point with electric field gradients (8 atoms, 363 k-points): 16 s on 4 vCPUs (Intel Xeon).", "r²SCAN+rVV10 single point (8 atoms, 363 k-points): 15 s on 4 vCPUs (Intel Xeon).", "Together these used 2.1 vCPU-minutes."]}}